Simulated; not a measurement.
{"formula": "Rh3GeB", "space_group": "P4/mbm", "property": "plasma frequency and Fermi velocity", "method": {"name": "r²SCAN", "program": "The DFT code and BoltzTraP2 26.3.1", "known_error": "In our tests on 28 metals, its plasma frequencies missed the measured ones by 13% in the median and were mostly too high, most of all in the magnets Fe and FeSn, at 1.7 and 2.6 times the measured."}, "notes": ["BoltzTraP2 interpolated the bands from 2496 irreducible k-points. The sums over the Fermi surface are at 300 K, without spin–orbit coupling. The plasma frequency is Drude's, unscreened. All electrons are taken to have one mean free path λ, which isn't calculated. Correlations that make electrons heavier are left out."], "structure": {"cell": {"a": 5.616, "c": 4.133}, "sites": [["Rh", "2a", 0, 0, 0], ["Rh", "4h", 0.174, 0.674, 0.5], ["Ge", "2d", 0, 0.5, 0], ["B", "2b", 0, 0, 0.5]], "relaxed_in": "r²SCAN", "starting_structure": "a calculated one from the Open Quantum Materials Database"}, "values": {"plasma_frequency_eV": 1.5, "rms_fermi_velocity_1e5_m_per_s": 2.6, "resistivity_times_mean_free_path_1e-16_ohm_m2": 60.4, "lowest_plasma_frequency_eV": 1.18, "highest_plasma_frequency_eV": 1.64, "resistivity_times_mean_free_path_along_best_axis_1e-16_ohm_m2": 51.7, "resistivity_times_mean_free_path_along_worst_axis_1e-16_ohm_m2": 91.1}, "ground_state": {"method": "r²SCAN", "program": "dft", "energy_above_hull_meV_per_atom": 55, "magnetic_order": "none"}, "notes_on_the_results": {"notes": ["The plasma frequency is 1.64 eV in the ab plane and 1.18 along c, with a root mean square of 1.50. On their own k-mesh, these sums have 0.17 states per eV and atom at the Fermi level.", "The resistivity times λ is 51.7 × 10⁻¹⁶ Ω m² in the ab plane and 91.1 along c, with a harmonic mean of 60.4."]}, "run_times": {"this_property": ["r²SCAN single point with band energies (10 atoms, 350 k-points, bands at 70 k-points): 17 s on 4 vCPUs (AMD EPYC).", "r²SCAN single point with band energies, 9 runs (10 atoms, 350 k-points): from 8 s (bands at 164 k-points) to 21 s (bands at 1,248 k-points) on 16 vCPUs (AMD EPYC), summing to 2.0 min.", "BoltzTraP2, band interpolation and Boltzmann transport, 5 runs (10 atoms, 6 bands): from 5 s (70 irreducible k-points) to 70 s (2,496 irreducible k-points) on 4 vCPUs (AMD EPYC), summing to 1.7 min.", "Together these used 40 vCPU-minutes."]}}